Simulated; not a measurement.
{"material": "amorphous Si₄₂N₃₁H₂₇ at 2.491 g/cm³", "family": "covalent amorphous films", "design": {"base": "Si", "second": "N", "second_percent": 31, "third": "H", "third_percent": 27, "fourth": null, "fourth_percent": 0, "packing": 98}, "nominal_atomic_percent": {"H": 27.0, "N": 31.0, "Si": 42.0}, "method": "One cell of this glass, which learned potentials quenched from the melt and DFT then relaxed. One cell's values scatter about the glass's. Springs hindered gas molecules from forming while it was hot, and where there is Si they also hinder any O from bonding to C or H. The density is an input. So fast a quench leaves far more dangling bonds than a real film has, and the composition may really crystallise or unmix. VASP then calculated the cells in r²SCAN+rVV10 at one k-point, without spin. A cell counts as relaxed if no force is over 0.15 eV/Å. A learned potential proposes how the ions follow a strain or a field, and directions in which it slides are pinned. That can leave one cell's modulus a fifth too high. The moduli are Voigt's averages, an upper bound. Neighbours are counted within 0.4 Å of the sum of their covalent radii but not across four-membered rings, and their means are over the atoms other than hydrogen. The mean bond length averages each kind of bond's median, and leaves out bonds to hydrogen. The formation energy is from the elements' crystals and molecules, whose runs had their own cutoff and k-meshes, with no correction. The electrons' responses are plain r²SCAN's. The spectrum is of independent electrons on a finer mesh, with the empty bands raised by HSE06's shift. The index is at 633 nm, from ε∞ in a finite field, with that spectrum's dispersion. A defect's absorption can pull a cell's index below √ε∞.", "check_against_measurements": {"summary": "Against measurements on deposited films, at their measured densities, this method's mean error, and its root-mean-square error in a change, were: Young's modulus 15% high and 31% (9 cases, and 4 with no value); index 31% high and 76% (10 cases, and 7 with no value); dielectric constant κ 4% low and 23% (13 cases, and 1 with no value). Over amorphous materials of all sorts, they were 1% high and 2% for 50 bond lengths, and 1% high and 13% for 53 coordination numbers. The index did no better than predicting no change. No formation energy or thermal conductivity was compared.", "properties": {"Young's modulus": {"bar": "missed, with an error in a change of 31%, against a bar of 22% and 143% for predicting no change", "least_change_taken_as_resolved": "37%"}, "dielectric constant κ": {"bar": "missed, with an error in a change of 23%, against a bar of 15% and 40% for predicting no change", "least_change_taken_as_resolved": "27%"}, "mean bond length": {"bar": "missed, with an error in a change of 2.7% among films, against a bar of 2% and 22% for predicting no change", "least_change_taken_as_resolved": "4%"}, "mean coordination number": {"bar": "missed, with an error in a change of 13% (15% among films), against a bar of 10% and 69% for predicting no change", "least_change_taken_as_resolved": "17%"}}, "failed": {"refractive index": "an error in a change of 76%, against a bar of 3.5% and 18% for predicting no change"}}, "atoms_in_the_cell": {"H": 33, "N": 39, "Si": 52}, "density_g_per_cm3": 2.491, "youngs_modulus_gpa": 145.811, "mean_coordination": 3.571, "mean_bond_length_angstrom": 1.864, "formation_energy_ev_per_atom": -0.512, "pressure_gpa": 3.34, "static_dielectric_constant": 8.664, "refractive_index": 2.411, "bulk_modulus_gpa": 110.107, "shear_modulus_gpa": 56.989, "electronic_dielectric_constant": 5.428, "hse06_gap_between_levels_at_gamma_ev": 1.408, "failures": [], "structure_from_the_learned_potential": {"cubic_cell_side_angstrom": 11.079, "positions_angstrom": {"H": [[4.406, 10.941, 3.223], [0.107, 0.682, 7.858], [0.983, 9.857, 1.771], [9.021, 3.068, 9.906], [1.952, 5.246, 4.127], [2.077, 6.279, 6.572], [5.899, 2.291, 0.959], [8.721, 6.005, 6.172], [1.375, 2.97, 9.186], [6.241, 9.096, 10.767], [2.872, 1.165, 5.647], [0.334, 0.433, 0.704], [1.018, 2.458, 6.161], [1.79, 8.841, 0.271], [2.556, 4.72, 8.087], [1.413, 4.463, 0.636], [10.745, 7.453, 6.365], [8.281, 2.491, 3.022], [5.413, 11.075, 1.389], [4.838, 3.847, 2.405], [3.426, 3.514, 10.709], [9.268, 9.372, 3.558], [2.636, 4.239, 5.882], [7.33, 10.319, 9.489], [1.306, 8.132, 8.535], [6.76, 7.275, 0.706], [10.759, 5.897, 6.903], [2.816, 3.626, 2.823], [4.419, 1.772, 2.521], [9.21, 1.47, 1.027], [7.626, 8.348, 2.851], [8.195, 9.156, 1.018], [2.862, 1.448, 1.473]], "N": [[4.512, 2.851, 4.735], [9.683, 3.976, 1.504], [5.211, 4.899, 6.371], [8.882, 5.049, 3.903], [10.915, 0.267, 3.855], [2.974, 8.747, 6.701], [5.053, 8.453, 3.131], [4.895, 5.34, 0.251], [5.901, 6.864, 9.345], [4.86, 10.742, 6.22], [3.986, 7.976, 11.023], [3.026, 6.55, 2.075], [9.708, 1.581, 5.984], [7.528, 0.141, 6.803], [2.912, 0.099, 8.006], [3.704, 2.608, 10.347], [3.927, 6.656, 4.756], [4.839, 9.356, 8.726], [1.049, 10.748, 5.988], [3.435, 10.801, 10.728], [7.013, 9.456, 5.119], [7.108, 4.676, 1.875], [1.015, 9.105, 8.552], [5.486, 7.681, 6.759], [7.919, 8.418, 7.799], [9.66, 9.693, 5.946], [0.154, 5.887, 2.549], [4.102, 2.51, 7.355], [10.947, 3.332, 4.073], [6.674, 1.119, 4.308], [5.357, 0.964, 9.105], [2.344, 9.633, 3.775], [7.42, 5.623, 7.698], [6.764, 6.723, 4.593], [9.139, 6.628, 0.981], [7.044, 2.93, 6.38], [7.797, 5.025, 10.346], [2.028, 1.456, 3.672], [5.768, 3.916, 8.935]], "Si": [[6.893, 0.596, 9.853], [4.723, 2.566, 8.982], [10.819, 6.887, 1.176], [6.695, 7.198, 7.862], [6.247, 2.738, 4.793], [5.361, 6.427, 5.621], [2.853, 1.317, 0.03], [5.271, 8.298, 9.992], [6.498, 0.93, 1.017], [4.132, 10.826, 9.18], [8.074, 9.604, 6.536], [0.633, 1.483, 10.71], [6.384, 10.995, 5.506], [8.213, 1.712, 6.898], [6.606, 8.334, 3.898], [3.973, 3.716, 6.123], [10.436, 0.522, 9.119], [3.146, 9.356, 0.574], [8.959, 7.963, 9.195], [1.679, 6.302, 3.139], [3.82, 9.658, 2.816], [1.605, 11.018, 4.358], [9.666, 10.548, 2.747], [1.888, 9.952, 7.327], [10.285, 4.573, 3.051], [0.394, 1.924, 3.216], [1.294, 4.406, 8.8], [4.595, 9.129, 7.038], [7.782, 0.949, 2.927], [10.759, 9.395, 9.638], [10.758, 2.995, 5.816], [7.59, 4.043, 3.378], [3.47, 2.435, 3.393], [6.448, 4.256, 7.365], [6.059, 5.258, 10.024], [3.456, 6.403, 0.376], [1.248, 8.272, 4.137], [10.908, 9.314, 1.041], [1.322, 5.642, 10.787], [8.709, 5.569, 8.9], [10.451, 4.61, 7.562], [4.419, 6.816, 3.088], [8.505, 6.455, 4.823], [8.452, 5.041, 0.848], [8.066, 7.852, 0.306], [10.223, 8.184, 5.181], [10.375, 2.414, 1.18], [8.616, 1.885, 9.129], [3.751, 0.921, 6.752], [5.445, 5.084, 1.884], [2.594, 7.371, 5.714], [10.478, 0.068, 5.627]]}}, "structure_relaxed_by_dft": {"cubic_cell_side_angstrom": 11.079, "positions_angstrom": {"H": [[4.284, 10.962, 3.122], [0.198, 0.75, 7.921], [1.091, 9.788, 1.74], [9.105, 3.104, 9.804], [1.952, 5.216, 4.135], [2.293, 6.266, 6.738], [5.878, 2.243, 1.12], [8.744, 6.121, 6.203], [1.312, 2.912, 9.2], [6.245, 9.124, 10.806], [2.798, 1.218, 5.678], [0.369, 0.342, 0.772], [1.015, 2.528, 6.19], [1.775, 8.795, 0.105], [2.501, 4.65, 8.067], [1.487, 4.353, 0.618], [10.662, 7.52, 6.467], [8.314, 2.852, 3.249], [5.507, 11.001, 1.458], [4.791, 3.864, 2.373], [3.379, 3.522, 10.721], [9.454, 9.127, 3.561], [2.619, 4.246, 5.858], [7.353, 10.392, 9.551], [1.37, 8.135, 8.553], [6.796, 7.303, 0.72], [10.841, 5.895, 6.832], [2.8, 3.589, 2.844], [4.4, 1.741, 2.555], [9.108, 1.337, 0.648], [7.614, 8.407, 2.794], [8.292, 9.141, 1.006], [2.936, 1.377, 1.509]], "N": [[4.508, 2.807, 4.758], [9.629, 3.919, 1.487], [5.196, 4.912, 6.35], [8.901, 5.181, 3.888], [10.91, 0.183, 3.852], [2.99, 8.787, 6.695], [5.023, 8.479, 3.091], [4.896, 5.377, 0.248], [5.92, 6.893, 9.351], [4.855, 10.783, 6.176], [3.979, 7.977, 10.987], [3.008, 6.577, 2.061], [9.706, 1.583, 5.994], [7.502, 0.158, 6.79], [2.93, 0.107, 7.998], [3.674, 2.617, 10.361], [3.931, 6.692, 4.743], [4.875, 9.386, 8.718], [1.035, 10.75, 6.008], [3.423, 10.802, 10.721], [6.986, 9.482, 5.102], [7.096, 4.76, 1.891], [1.028, 9.094, 8.556], [5.46, 7.689, 6.757], [7.9, 8.426, 7.779], [9.635, 9.718, 5.955], [0.18, 5.803, 2.487], [4.088, 2.532, 7.366], [10.898, 3.303, 4.066], [6.754, 1.166, 4.26], [5.355, 1.001, 9.129], [2.31, 9.564, 3.797], [7.393, 5.633, 7.678], [6.773, 6.782, 4.583], [9.17, 6.586, 0.898], [7.039, 2.939, 6.387], [7.788, 5.014, 10.315], [1.991, 1.422, 3.697], [5.728, 3.951, 8.929]], "Si": [[6.876, 0.659, 9.93], [4.693, 2.591, 8.993], [10.853, 6.802, 1.109], [6.67, 7.208, 7.848], [6.27, 2.773, 4.76], [5.375, 6.44, 5.597], [2.833, 1.319, 0.059], [5.294, 8.327, 9.998], [6.561, 0.911, 1.114], [4.145, 10.849, 9.178], [8.042, 9.628, 6.525], [0.585, 1.482, 10.856], [6.387, 11.049, 5.448], [8.2, 1.716, 6.905], [6.601, 8.389, 3.851], [3.961, 3.72, 6.113], [10.494, 0.541, 9.157], [3.094, 9.336, 0.518], [8.946, 7.97, 9.159], [1.67, 6.26, 3.132], [3.745, 9.638, 2.783], [1.578, 10.973, 4.366], [9.626, 10.375, 2.737], [1.887, 9.968, 7.332], [10.241, 4.546, 3.032], [0.324, 1.856, 3.217], [1.251, 4.346, 8.804], [4.614, 9.172, 7.023], [8.02, 1.012, 2.9], [10.757, 9.382, 9.633], [10.734, 2.997, 5.801], [7.565, 4.167, 3.445], [3.441, 2.392, 3.434], [6.424, 4.263, 7.355], [6.05, 5.281, 10.019], [3.445, 6.404, 0.358], [1.256, 8.194, 4.208], [10.981, 9.235, 1.05], [1.355, 5.55, 10.794], [8.689, 5.58, 8.87], [10.44, 4.641, 7.522], [4.407, 6.836, 3.075], [8.519, 6.541, 4.836], [8.431, 5.011, 0.832], [8.104, 7.846, 0.292], [10.221, 8.226, 5.22], [10.132, 2.267, 1.282], [8.641, 1.876, 9.142], [3.741, 0.952, 6.73], [5.431, 5.09, 1.882], [2.635, 7.351, 5.792], [10.466, 0.071, 5.621]]}}, "run_times": ["melt and quenches on learned NEPs in LAMMPS, and an anneal on PET-MAD-S 1.6, 6 runs (121 to 124 atoms): 4,716 to 7,379 s each on 4 vCPUs (AMD EPYC, Intel Xeon).", "r²SCAN+rVV10 relaxation in VASP, 6 runs (121 to 124 atoms): 404 to 2,186 s each on 16 vCPUs (AMD EPYC, Intel Xeon).", "r²SCAN response to a field in VASP, 4 runs (121 to 124 atoms): 676 to 1,806 s each on 16 vCPUs (AMD EPYC, Intel Xeon).", "r²SCAN+rVV10 force constants in VASP, 4 runs (121 to 124 atoms): 605 to 809 s each on 16 vCPUs (AMD EPYC, Intel Xeon).", "r²SCAN+rVV10 elastic constants in VASP, 6 runs (121 to 124 atoms): 764 to 1,404 s each on 16 vCPUs (AMD EPYC, Intel Xeon).", "HSE06 levels in VASP, 4 runs (121 to 124 atoms): 93 to 144 s each on 16 vCPUs (AMD EPYC, Intel Xeon).", "r²SCAN optical spectrum in VASP, 4 runs (121 to 124 atoms): 407 to 695 s each on 16 vCPUs (AMD EPYC)."]}